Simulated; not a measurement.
{"formula": "Ag3Au3Zn2", "space_group": "Cmcm", "property": "electric field gradients and quadrupole couplings", "method": {"name": "r²SCAN", "program": "dft", "known_error": "These runs use's own PAW data, which differ from the ground state's."}, "notes": ["The gradients are for atoms at rest. Vzz is the tensor's principal value of largest size. A coupling is the size of eQVzz/h, for the isotope's tabulated quadrupole moment Q (Stone, IAEA, INDC(NDS)-0833, 2021). A site's number counts its element's sites in the structure's order.", "Spin–orbit coupling is left out, which can move the gradients at and beside Au. In our tests it moved some heavy elements' by next to nothing, and Bi's in Bi₂Se₃ by over half."], "caution": "Some of these results are doubtful; see the notes after them.", "structure": {"cell": {"a": 4.314, "b": 9.738, "c": 13.305}, "sites": [["Ag", "4c", 0, 0.2316, 0.25], ["Ag", "8f", 0, 0.4251, 0.0932], ["Au", "4c", 0, 0.9378, 0.25], ["Au", "8f", 0, 0.1141, 0.0621], ["Zn", "8f", 0, 0.2575, 0.6135]], "relaxed_in": "r²SCAN", "starting_structure": "a calculated one from the Alexandria database"}, "values": {"sites": {"Ag1": {"Vzz_1e21_V_per_m2": -6.12, "asymmetry": 0.83}, "Ag2": {"Vzz_1e21_V_per_m2": 3.4, "asymmetry": 0.7}, "Au1": {"Vzz_1e21_V_per_m2": 4.79, "asymmetry": 0.7, "Vzz_axis": "along a", "isotope": "197Au", "quadrupole_coupling_size_MHz": 63.3, "highest_NQR_line_MHz": 34.1}, "Au2": {"Vzz_1e21_V_per_m2": -14.0, "asymmetry": 0.54, "Vzz_axis": "towards a neighbouring Au", "isotope": "197Au", "quadrupole_coupling_size_MHz": 186, "highest_NQR_line_MHz": 97.1}, "Zn": {"Vzz_1e21_V_per_m2": 4.65, "asymmetry": 0.57, "isotope": "67Zn", "quadrupole_coupling_size_MHz": 13.7, "highest_NQR_line_MHz": 3.89}}}, "ground_state": {"method": "r²SCAN", "program": "dft", "energy_above_hull_meV_per_atom": 61, "magnetic_order": "none"}, "notes_on_the_results": {"notes": ["At Au2, a coarser mesh of k-points changes the gradient by 6%.", "By Löwdin's projections in the DFT code, Au1's d orbitals hold 9.81 electrons, and dxy + dx²−y² − (dxz + dyz)/2 − dz² is −0.03, with z along the axis of Vzz; Au2's d orbitals hold 9.79 electrons, and dxy + dx²−y² − (dxz + dyz)/2 − dz² is +0.02, with z along the axis of Vzz. These counts move charge from anions to cations, so they compare only between sites with like neighbours, and to about 0.03 electron. A positive imbalance makes Vzz more positive, but uneven p orbitals, which aren't counted, often outweigh it.", "The gradient at Au1 and Au2 is less sure than the known error says. Those of linear gold(I) were 11 to 38% too small, and those of square-planar gold(III) up to 1.9 mm/s off, most of all where the measured one is near zero.", "At Ag1, Ag2 and Zn, a coarser mesh of k-points may change the gradient by up to a quarter, or by 0.04 × 10²¹ V/m² where it is small.", "Where the asymmetry is near 1, Vzz's sign and axis say little."]}, "run_times": {"this_property": ["r²SCAN single point with electric field gradients (16 atoms, 768 k-points): 1.8 min on 4 vCPUs (Intel Xeon).", "r²SCAN single point with electric field gradients on a coarser k-mesh as a check (16 atoms, 324 k-points): 46 s on 4 vCPUs (Intel Xeon).", "r²SCAN single point (16 atoms, 324 k-points): 32 s on 16 vCPUs (Intel Xeon).", "Together these used 19 vCPU-minutes."]}}